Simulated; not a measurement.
{"formula": "Y2Cu2Se", "space_group": "R-3m", "property": "optical response and colour of a metal", "method": {"name": "r²SCAN", "program": "dft", "known_error": "In our tests on 21 metals, its reflectance near 633 nm missed the measured one by 4 percentage points in the median, but by 19 to 28 in copper, TiN and AuAl₂, and in an earlier test by 38 in VN."}, "notes": ["The spectrum is that of independent particles, without local fields or spin–orbit coupling. The free electrons' damping isn't calculated, but taken as 0.1 eV. The transitions between bands are smeared by 0.1 eV, and their lifetimes, which would smooth peaks and dips, are left out.", "A reflectance is a flat surface's at normal incidence, and the colour is that of its mirror reflection in daylight. They and ε are means over polarisations. The film is free-standing and has that mean ε, and the sunlight is AM1.5G. The sphere is far smaller than the wavelength, and a value for a range is a mean over photon energy. The dip is the lowest clear local minimum from 390 to 750 nm, and its place is only rough.", "r²SCAN puts the filled d bands of Cu too high, so any transitions from them begin too low, in a true metal by some tenths of an eV.", "The lowest plasmon is taken as the first energy at which ε₁ rises through zero with an ε₂ under 2, or under 5 if that zero is sharp. The strongest peak of energy loss can lie far higher."], "values": {"unscreened_plasma_energy_of_free_electrons_eV": 3.81, "least_unscreened_plasma_energy_over_polarisations_eV": 2.75, "polarisation_of_plasmon_and_onset": "across c", "lowest_plasmon_eV": 2.3, "interband_onset_eV": null, "width_of_clear_window_above_plasmon_eV": 0.0, "reflectance_percent": {"450 nm": 25, "550 nm": 30, "633 nm": 59, "650 nm": 61}, "permittivity_at_633_nm": {"ε1": -5.0, "ε2": 4.8}, "dip_in_reflectance": {"wavelength_nm": 520, "reflectance_percent": 17}, "interband_ε2": {"0.5 eV": 52, "0.75 eV": 35, "1 eV": 36, "1.25 eV": 18, "1.5 eV": 12, "2 eV": 4.2, "3 eV": 6.9, "5 eV": 5.2}, "plasmonic_quality_−ε1/ε2_at_633_nm": 1.0, "colour_CIELAB": {"L*": 66, "a*": 28, "b*": 15, "C*": 32}, "sunlight_absorbed_by_an_opaque_piece_percent": 45, "daylight_through_a_10_nm_film_percent": 69, "width_of_hyperbolic_range_eV": 0.0, "absorption_of_a_small_sphere_in_water_um2_per_um3": {"400 to 700 nm": 27, "700 to 1350 nm": 7.5}, "mean_interband_ε2_from_800_to_2500_nm": 29}, "structure": {"cell": {"a": 4.045, "c": 22.345}, "sites": [["Y", "6c", 0, 0, 0.4154], ["Cu", "6c", 0, 0, 0.1693], ["Se", "3a", 0, 0, 0]], "relaxed_in": "r²SCAN", "starting_structure": "a calculated one from the Alexandria database"}, "ground_state": {"method": "r²SCAN", "program": "dft", "energy_above_hull_meV_per_atom": 18, "magnetic_order": "none"}, "notes_on_the_results": {"notes": ["The free electrons' plasma energy is 3.81 eV (4.2 across c and 2.7 along c). The plasmon is given for light polarised across c, where the crystal conducts best. With the transitions between bands, the lowest plasmon lies at 2.30 eV, where that polarisation's ε₁ rises through zero and ε₂, with the free electrons' part, is 2.3. With such a loss a zero counts only if its width is under a fifth of its energy, and this one's width is 0.25 eV, which depends on the assumed damping. By axis, the lowest plasmons are: 2.30 eV across c and none under 8 eV (a zero at 2.14 eV is too damped) along c.", "Up to 8 eV, the mean ε₂ of the transitions between bands has local peaks of 8.7 at 3.6 eV and 6.7 at 5.4 eV. For light polarised across c, the ε₂ of the transitions between bands is already over 1 at 0.3 eV, the lowest energy that is looked at, so no onset is given. It is over 1 at the plasmon, so no clear window, in which it would stay under 1, opens there.", "At 633 nm, by axis, ε is −6.4 + 4.7i across c and −2.1 + 5.2i along c. Depending on the polarisation, it reflects 67% across c and 43% along c, a contrast of 24 points.", "Between 0.5 and 5 eV, a small sphere of it in water absorbs with its most prominent peak at 2.14 eV, where its cross-section for each volume is 63 μm² per μm³ and ε is −3.0 + 2.8i for the polarisation that absorbs most. The sphere's plasmon needs ε₁ near −3.5 and a small ε₂.", "From 6.25 eV to 6.61 eV, ε₁ is negative for one polarisation and positive for another, and that is the widest of several such stretches. But to count as hyperbolic it has to be larger in size than ε₂ in both, and no such range is 0.05 eV wide. Within that stretch it comes nearest at 6.35 eV, where ε is 0.55 + 5.7i across c and −0.64 + 6.4i along c."]}, "run_times": {"this_property": ["r²SCAN single point with independent-particle optics (5 atoms, 578 k-points, 41 empty bands): 24 min on 4 vCPUs (AMD EPYC)."]}}